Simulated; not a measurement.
{"title": "CH₃* + H* → CH₄(g), at two bonded surface atoms (Al–CH₃ and Sb–H) on AlSb(110)", "sort": "recombinative desorption", "process": "epitaxy on AlSb from the vapour, or its doping, pretreatment or contamination", "equation": "CH₃* + H* → CH₄(g)", "surface": "AlSb(110): unreconstructed, and the face of cleavage rather than the usual one of growth. It is clean but for the reacting site. The site is two bonded surface atoms (Al and Sb), of which the first bears CH₃ and the second H. In the equation, * marks a group on the surface.", "series": [{"series": "recombinative desorption, as the crystal changes (reaction: CH₃* + H* → CH₄(g); face: (110); cover of the other sites: none; site: two bonded surface atoms)", "what_changes": "the crystal", "here": "AlSb, at two bonded surface atoms (Al–CH₃ and Sb–H)"}, {"series": "recombinative desorption, as the reaction changes (crystal: AlSb; face: (110); cover of the other sites: none; site: two bonded surface atoms)", "what_changes": "the reaction", "here": "CH₃* + H* → CH₄(g), at two bonded surface atoms (Al–CH₃ and Sb–H)"}, {"series": "recombinative desorption, as the site changes (reaction: CH₃* + H* → CH₄(g); crystal: AlSb; face: (110); cover of the other sites: none)", "what_changes": "the site", "here": "at two bonded surface atoms (Al–CH₃ and Sb–H)"}], "method": {"slab": "The slab has 5 atomic layers, and was built at the bulk's r²SCAN+rVV10 lattice constants. Its lowest layer is held, as is the underside's ending of H. The top's reconstruction and cover were chosen, and weren't tested against others. For this record DFT relaxed all but the 24 held atoms of the slab's 77 (Al₃₀Sb₃₀CH₁₆), in a periodic cell of 13.06 by 12.32 Å at 90° (1.61 nm²) that is 25 Å high.", "dft": "Plane-wave PAW DFT in our DFT code, with a cutoff of 510 eV (around which the plane waves fade out), a 2×2 mesh of k-points shifted from Γ by 0.5 and 0.5 of a step, Gaussian smearing of 0.02 eV and a dipole correction. Each gas is one molecule in a box, at the same cutoff. Structures were converged on r²SCAN+rVV10's own forces, to 0.03 eV/Å unless a doubt says otherwise, by our optimiser, in which a learned potential only chooses the next point. Each energy is then a single point with a search for lower electronic states, magnetic ones included. The values in HSE06-D3(BJ), rev-vdW-DF2, RPBE and ωB97M-V are such single points on r²SCAN+rVV10's structures, and not those methods' own minima or saddles. RPBE has no dispersion term, so can put a state that dispersion binds, as it does a large adsorbed molecule, far too high.", "search": "Paths were searched with the potential PET-MAD (PET-MAD-S 1.6, learned from r²SCAN without spin), with D3(BJ) added. From 1 choice of reacting atoms it relaxed 96 poses with the bonds half made, tried to climb from 2 of them to saddles, and drove the bonds from 10 other starts, and found 6 paths, repeats included. One of the lowest paths was then tried in DFT. Each saddle has a negative curvature in DFT, and was followed down on both sides. A lower path, or another reaction altogether, may exist.", "zero_point_terms": "They are harmonic, from the vibrations of 11 atoms at and around the reacting bonds, with all the others held. Each is for r²SCAN+rVV10's own states, and needn't suit a method whose value is between others.", "warnings": "The optimiser's points go through the program's interface for dynamics, which can warn of a trajectory's energy whenever the search jumps to an unrelated structure. A real change of electronic state at a given structure shows against its single point, and is then listed as a doubt."}, "known_errors": ["This sort of step missed our check against measurements. Against 6 measured barriers to the desorption of H₂ from Si, Ge and diamond, and of HCl and HBr from Ge, with zero-point terms added and the lowest of our mechanisms for each, r²SCAN+rVV10 was off by 0.33 eV on average (15% of their mean size), and too high in 4. On the same structures the error was 0.34 eV (15%) in HSE06-D3(BJ), 0.43 eV (19%) in rev-vdW-DF2, 0.49 eV (21%) in RPBE. Of 8 differences over 0.3 eV between those cases, r²SCAN+rVV10 had the right sign in 8, and was off by 0.63 eV (39%) on average. Most of the references rest on desorption peaks with an assumed prefactor, and are uncertain by about 15%. The largest misses, on diamond, are each for one mechanism. ", "In 94 random steps of this kind, a second search with two to four times the tries found a path more than 0.1 eV lower, or one with no barrier, in 6, where barriers averaged 1.0 eV. Six slower ones hadn't ended, and neither search can find a mechanism that wasn't among its routes.", "On our structures, mostly of non-metals, VASP's single points repeated 133 of r²SCAN+rVV10's barriers to 0.008 eV on average (1% of their mean size), and 159 reaction energies to 0.012 eV (1%). A finer k-mesh moved such values by under 0.01 eV on average (under 1%), and by 0.17 eV at most.", "Energies are electronic ones, extrapolated to no smearing, with no zero-point, thermal or entropy terms and no spin–orbit coupling. They hold for this slab and coverage, and the slab's size wasn't varied for this case."], "reacting_bonds": {"site_and_mechanism": "the two groups join and leave", "bonds_to_form": ["C74–H73"], "bonds_to_break": ["Al8–C74", "Sb4–H73"]}, "outcome": "One saddle was found on the path.", "values": [{"quantity": "barrier", "definition": "The energy of the saddle less that of the surface before the step. The path itself starts 0.32 eV above the latter, and no barrier between those two was calculated.", "eV": {"r²SCAN+rVV10": 1.21, "HSE06-D3(BJ)": 1.31, "rev-vdW-DF2": 1.14, "RPBE": 1.17, "ωB97M-V": 1.53}, "agreement": "The slab's 4 methods with dispersion span 0.39 eV, or 32% of r²SCAN+rVV10's value.", "zero_point_term_to_add_eV": {"r²SCAN+rVV10": -0.04}}, {"quantity": "reverse barrier", "definition": "The energy of the saddle less that of the path's end.", "eV": {"r²SCAN+rVV10": 1.48, "HSE06-D3(BJ)": 1.57, "rev-vdW-DF2": 1.47, "RPBE": 1.6, "ωB97M-V": 1.75}, "agreement": "The slab's 4 methods with dispersion span 0.28 eV, or 19% of r²SCAN+rVV10's value.", "zero_point_term_to_add_eV": {"r²SCAN+rVV10": -0.12}}, {"quantity": "reaction energy", "definition": "The energy of the products apart less that of the surface before the step. It's negative where the step releases energy. The surface after is the lowest of 2 relaxed forms.", "eV": {"r²SCAN+rVV10": -0.09, "HSE06-D3(BJ)": -0.02, "rev-vdW-DF2": -0.18, "RPBE": -0.54, "ωB97M-V": 0.01}, "agreement": "The slab's 4 methods with dispersion lie on both sides of zero, and span 0.19 eV. RPBE, without dispersion, has the same sign as r²SCAN+rVV10.", "zero_point_term_to_add_eV": {"r²SCAN+rVV10": 0.07}}, {"quantity": "reaction energy before anything leaves", "definition": "The energy of the path's end less that of the surface before the step.", "eV": {"r²SCAN+rVV10": -0.27, "HSE06-D3(BJ)": -0.26, "rev-vdW-DF2": -0.33, "RPBE": -0.43, "ωB97M-V": -0.22}, "agreement": "The slab's 4 methods with dispersion agree on the sign, and span 0.11 eV, or 41% of r²SCAN+rVV10's value. RPBE, without dispersion, has the same sign as r²SCAN+rVV10.", "zero_point_term_to_add_eV": {"r²SCAN+rVV10": 0.09}}, {"quantity": "desorption energy of what leaves", "definition": "The energy of the products apart less that of the path's end. It includes the surface's relaxation afterwards, and no barrier to it was searched for.", "eV": {"r²SCAN+rVV10": 0.18, "HSE06-D3(BJ)": 0.24, "rev-vdW-DF2": 0.15, "RPBE": -0.12, "ωB97M-V": 0.23}, "agreement": "The slab's 4 methods with dispersion agree on the sign, and span 0.09 eV, or 50% of r²SCAN+rVV10's value. RPBE, without dispersion, has the opposite sign to r²SCAN+rVV10.", "zero_point_term_to_add_eV": {"r²SCAN+rVV10": -0.02}}], "rate_constants": {"about": "log₁₀ of rates in s⁻¹ over one saddle at one site, by harmonic transition-state theory. Each takes its method's energies, and r²SCAN+rVV10's quantum vibrations of the atoms that the zero-point terms cover, with those under 50 cm⁻¹ raised to that. The spread is that of the methods with dispersion. It isn't the whole error, since tunnelling, other paths, anharmonic motion and the other atoms' entropy are left out. None is given where a barrier is too low for the theory, or from a molecule that the method binds by under 3kT. They haven't been checked against measurements, and aren't rates of growth or etching.", "tables": [{"of": "From the surface before the step over the saddle.", "rates": [{"celsius": 400, "log10_per_second": {"r²SCAN+rVV10": 3.9, "HSE06-D3(BJ)": 3.1, "rev-vdW-DF2": 4.4, "RPBE": 4.2, "ωB97M-V": 1.5}, "spread_in_decades": 2.9}, {"celsius": 550, "log10_per_second": {"r²SCAN+rVV10": 5.5, "HSE06-D3(BJ)": 4.9, "rev-vdW-DF2": 5.9, "RPBE": 5.7, "ωB97M-V": 3.5}, "spread_in_decades": 2.4}, {"celsius": 700, "log10_per_second": {"r²SCAN+rVV10": 6.6, "HSE06-D3(BJ)": 6.1, "rev-vdW-DF2": 7.0, "RPBE": 6.8, "ωB97M-V": 5.0}, "spread_in_decades": 2.0}]}, {"of": "Backwards from the path's end over the saddle. The molecule can desorb instead, so this doesn't rank gases by how readily they react.", "rates": [{"celsius": 400, "log10_per_second": {"r²SCAN+rVV10": null, "HSE06-D3(BJ)": -0.3, "rev-vdW-DF2": null, "RPBE": null, "ωB97M-V": -1.7}}, {"celsius": 550, "log10_per_second": {"r²SCAN+rVV10": null, "HSE06-D3(BJ)": 1.7, "rev-vdW-DF2": null, "RPBE": null, "ωB97M-V": 0.5}}]}]}, "states": {"about": "All of these are r²SCAN+rVV10's, unless a key names another method. An atom's number is its place in the cell, and a bonded neighbour is any atom within about 1.3 times the sum of the covalent radii, which at a saddle can be a mere contact. Energies count from the surface before the step, with any arriving gas far away. An imaginary wavenumber is from DFT's curvature along a direction that the optimiser's model gave, so its size is a lower limit. Stiff vibrations are the harmonic ones above 1300 cm⁻¹, of the atoms around the reacting bonds alone. A slab's gap and edges are those of the whole thin slab at its k-points, surface states and underside included, so they aren't the material's own. Those points omit Γ, so they can overstate even the slab's gap, and serve only to compare states. Where a molecule has no bound empty level, its LUMO is a state of its box. The dipole is the whole cell's, and is positive where its positive end is on top.", "in_order": [{"state": "the surface before the step", "is": "a minimum", "energy_eV": 0.0, "lengths_Å": {"C74–H73": 4.36, "Al8–C74": 1.96, "Sb4–H73": 1.7}, "stiff_vibrations_per_cm": [1438, 1438, 1943, 3007, 3085, 3089], "bonded_neighbours_Å": {"Sb4": "H73 1.70, Al7 2.66, Al16 2.68, Al8 2.77", "Al8": "C74 1.96, Sb5 2.68, Sb20 2.69, Sb4 2.77", "H73": "Sb4 1.70", "C74": "H75 1.09, H77 1.09, H76 1.09, Al8 1.96"}, "bader_charges_e": {"Sb4": -0.97, "Al8": 2.02, "H73": -0.28, "C74": -0.75}, "gap_eV": {"r²SCAN+rVV10": 1.49, "HSE06-D3(BJ)": 1.82}, "band_edges_from_the_vacuum_eV": {"r²SCAN+rVV10": {"highest_filled": -5.28, "lowest_empty": -3.79}, "HSE06-D3(BJ)": {"highest_filled": -5.45, "lowest_empty": -3.63}}, "dipole_e_Å": 0.18}, {"state": "the path's start", "is": "a minimum", "energy_eV": 0.32, "lengths_Å": {"C74–H73": 3.07, "Al8–C74": 1.95, "Sb4–H73": 1.78}, "other_bonds_since_the_reactants": "Al8–H73 formed"}, {"state": "the saddle", "is": "a saddle", "energy_eV": 1.21, "lengths_Å": {"C74–H73": 1.61, "Al8–C74": 2.09, "Sb4–H73": 2.0}, "angles_deg": {"Al8–C74–H73": 54, "Sb4–H73–C74": 168}, "imaginary_wavenumber_per_cm": 998, "stiff_vibrations_per_cm": [1426, 1434, 1515, 2952, 3068, 3127], "bonded_neighbours_Å": {"Sb4": "H73 2.00, Al7 2.65, Al16 2.69, Al8 2.96", "Al8": "H73 1.72, C74 2.09, Sb20 2.63, Sb5 2.64, Sb4 2.96", "H73": "Al8 1.72, Sb4 2.00", "C74": "H76 1.09, H75 1.09, H77 1.10, Al8 2.09"}, "bader_charges_e": {"Sb4": -1.11, "Al8": 1.94, "H73": -0.26, "C74": -0.59}, "gap_eV": {"r²SCAN+rVV10": 1.5, "HSE06-D3(BJ)": 1.83}, "dipole_e_Å": 0.24}, {"state": "the path's end", "is": "a minimum", "energy_eV": -0.27, "lengths_Å": {"C74–H73": 1.09, "Al8–C74": 3.29, "Sb4–H73": 3.49}, "stiff_vibrations_per_cm": [1319, 1326, 1544, 1551, 3007, 3102, 3135, 3149], "bonded_neighbours_Å": {"Sb4": "Al7 2.64, Al8 2.64, Al16 2.68", "Al8": "Sb20 2.63, Sb5 2.64, Sb4 2.64", "H73": "C74 1.09", "C74": "H76 1.09, H75 1.09, H73 1.09, H77 1.09"}, "bader_charges_e": {"Sb4": -1.59, "Al8": 1.67, "H73": -0.01, "C74": -0.02}, "gap_eV": {"r²SCAN+rVV10": 1.45, "HSE06-D3(BJ)": 1.77}, "dipole_e_Å": 0.23}, {"state": "the surface after the step", "is": "a minimum", "bonded_neighbours_Å": {"Sb4": "Al7 2.64, Al8 2.64, Al16 2.68", "Al8": "Sb20 2.63, Sb4 2.64, Sb5 2.64"}, "bader_charges_e": {"Sb4": -1.59, "Al8": 1.65}, "gap_eV": {"r²SCAN+rVV10": 1.43, "HSE06-D3(BJ)": 1.76}, "band_edges_from_the_vacuum_eV": {"r²SCAN+rVV10": {"highest_filled": -5.35, "lowest_empty": -3.91}, "HSE06-D3(BJ)": {"highest_filled": -5.5, "lowest_empty": -3.75}}, "dipole_e_Å": 0.15}, {"state": "the leaving gas", "is": "a molecule of CH₄", "lengths_Å": {"C74–H73": 1.09}, "bonded_neighbours_Å": {"H73": "C74 1.09", "C74": "H77 1.09, H73 1.09, H76 1.09, H75 1.09"}, "bader_charges_e": {"H73": -0.01, "C74": 0.02}, "homo_lumo_gap_eV": {"r²SCAN+rVV10": 9.74, "HSE06-D3(BJ)": 10.18}}]}, "structures": {"about": "Positions in Å of the reacting groups and the atoms that hold them, with the vacuum along +z. The slab is periodic in its plane, so two bonded atoms may be printed a cell apart. The minima and saddles are r²SCAN+rVV10's.", "the path's start": "Sb4 2.07 4.32 16.29; Sb5 6.51 4.31 16.38; Al7 -0.13 5.60 15.56; Al8 4.68 6.22 16.17; Al16 2.13 2.98 13.94; Sb20 4.40 7.64 13.92; H73 3.07 5.55 15.47; C74 4.22 7.13 17.83; H75 3.28 7.68 17.76; H76 4.14 6.41 18.66; H77 5.01 7.85 18.10", "the saddle": "Sb4 2.12 4.27 16.39; Sb5 6.53 4.27 16.38; Al7 -0.05 5.57 15.60; Al8 4.53 5.93 15.90; Al16 2.21 3.08 13.98; Sb20 4.33 7.61 13.89; H73 3.16 5.90 16.94; C74 4.11 7.00 17.64; H75 3.20 7.59 17.76; H76 4.30 6.43 18.55; H77 4.92 7.72 17.49", "the path's end": "Sb4 2.17 4.32 16.36; Sb5 6.53 4.33 16.36; Al7 0.00 5.61 15.58; Al8 4.35 5.63 15.62; Al16 2.17 3.04 14.01; Sb20 4.35 7.64 13.92; H73 3.36 7.06 18.18; C74 4.37 7.43 18.38; H75 4.29 8.35 18.97; H76 4.94 6.69 18.92; H77 4.88 7.68 17.45"}, "run_times": ["relaxations with the learned potential PET-MAD and D3(BJ) (77 atoms): 35 s on 8 vCPUs (AMD EPYC).", "search for the step's paths with the learned potential PET-MAD and D3(BJ) (77 atoms): 1,336 s on 16 vCPUs (AMD EPYC).", "r²SCAN+rVV10 relaxation in our DFT code, with the learned potential PET-MAD choosing the steps, 3 runs (72 to 77 atoms): 46 to 104 s each on 16 vCPUs (AMD EPYC, Intel Xeon).", "r²SCAN+rVV10 single point in our DFT code, with a search for lower electronic states, 7 runs (72 to 77 atoms): 89 to 445 s each on 16 vCPUs (AMD EPYC, AMD EPYC 9755, Intel Xeon, Intel Xeon 6975P-C).", "r²SCAN+rVV10 search for saddles and their ends in our DFT code, with the learned potential PET-MAD choosing the steps (77 atoms): 533 s on 16 vCPUs (AMD EPYC).", "r²SCAN+rVV10 relaxation of a molecule in our DFT code, with the learned potential PET-MAD choosing the steps (5 atoms): 39 s on 8 vCPUs (Intel Xeon).", "r²SCAN+rVV10 single point of a molecule in our DFT code, with a search for lower electronic states (5 atoms): 19 s on 8 vCPUs (AMD EPYC 9755).", "rev-vdW-DF2 single point of a molecule in our DFT code, with a search for lower electronic states (5 atoms): 21 s on 8 vCPUs (Intel Xeon).", "RPBE single point of a molecule in our DFT code, with a search for lower electronic states (5 atoms): 7 s on 8 vCPUs (AMD EPYC 9755).", "HSE06-D3(BJ) single point of a molecule in our DFT code, with a search for lower electronic states (5 atoms): 11 s on 8 vCPUs (AMD EPYC 9755).", "ωB97M-V single point of a molecule in our DFT code, with a search for lower electronic states (5 atoms): 41 s on 8 vCPUs (AMD EPYC 9755).", "rev-vdW-DF2 single point in our DFT code, with a search for lower electronic states (77 atoms): 99 s on 16 vCPUs (Intel Xeon 6975P-C).", "RPBE single point in our DFT code, with a search for lower electronic states (77 atoms): 80 s on 16 vCPUs (AMD EPYC).", "HSE06-D3(BJ) single point in our DFT code, with a search for lower electronic states (77 atoms): 926 s on 16 vCPUs (AMD EPYC 9755).", "ωB97M-V single point in our DFT code, with a search for lower electronic states (77 atoms): 59 s on one H100.", "rev-vdW-DF2 single points on 3 structures in our DFT code, with a search for lower electronic states (77 atoms): 283 s on 16 vCPUs (Intel Xeon).", "RPBE single points on 3 structures in our DFT code, with a search for lower electronic states (77 atoms): 250 s on 16 vCPUs (AMD EPYC 9755).", "HSE06-D3(BJ) single points on 3 structures in our DFT code, with a search for lower electronic states (77 atoms): 61 s on one H100.", "ωB97M-V single points on 3 structures in our DFT code, with a search for lower electronic states (77 atoms): 177 s on one H100.", "r²SCAN+rVV10 force constants by finite differences in our DFT code, 4 runs (72 to 77 atoms): 397 to 1,576 s each on 16 vCPUs (AMD EPYC, AMD EPYC 9755, Intel Xeon, Intel Xeon Platinum 8488C).", "r²SCAN+rVV10 force constants by finite differences in our DFT code (5 atoms): 81 s on 8 vCPUs (AMD EPYC 9755)."]}